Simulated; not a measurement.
{"formula": "GaN", "space_group": "P6_3mc", "property": "relaxed structure and ground state", "method": {"name": "r²SCANh", "program": "dft", "in_general": "The crystal is relaxed with density functional theory in a plane-wave PAW code, using r²SCANh, a hybrid of r²SCAN with a tenth of exact exchange, with spin. DFT starts from a learned potential's guess (PET-MAD or PET-OMat) where that lies near the starting structure, and from the starting structure too where the guess goes far. A few collinear magnetic orders are tried wherever a moment survives, and the relaxation keeps the starting symmetry unless such an order lowers it. All this is at 0 K, for perfectly ordered crystals, without zero-point energy, spin–orbit coupling, a Hubbard U or long-range dispersion forces. Here r²SCAN relaxes each crystal first and searches its magnetic orders. r²SCANh then relaxes it again on a coarser k-mesh, and its energy is corrected to the usual mesh by the change that r²SCAN shows between the two. That leaves an error of about 2 meV per atom in an insulator, and up to 20 in a metal. Where both functionals give a crystal no moments and a gap of over 0.15 eV, and r²SCAN shows that the coarser mesh displaces its structure, that is corrected in the same way."}, "values": {"volume_Å3_per_atom": 11.28, "density_g_per_cm3": 6.16, "formation_energy_eV_per_atom": -0.675, "band_gap_eV": 3.13, "least_direct_gap_eV": 3.13, "magnetic_order": "none"}, "structure": {"cell": {"a": 3.176, "c": 5.168}, "sites": [["Ga", "2b", "1/3", "2/3", 0], ["N", "2b", "1/3", "2/3", 0.377]], "relaxed_in": "r²SCANh", "starting_structure": "a calculated one from the Materials Project", "before_relaxation": {"space_group": "P6_3mc", "cell": {"a": 3.189, "c": 5.192}, "sites": [["Ga", "2b", "1/3", "2/3", 0], ["N", "2b", "1/3", "2/3", 0.3768]]}}, "notes_on_the_results": {"notes": ["Relaxed GaN: space group P6_3mc, 4 atoms in the primitive cell, 11.28 Å³ per atom, 6.16 g/cm³", "Neighbours: Ga has 4 N (3 at 1.94 and 1 at 1.95 Å) [GaN₄ tetrahedron]. N has 4 Ga (3 at 1.94 and 1 at 1.95 Å). The shortest Ga–Ga distance is 3.17 Å.", "Formation energy: −0.675 eV per atom, from α-Ga (space group Cmce) and N₂ molecules.", "Magnetism: no moments.", "r²SCAN had relaxed the crystal to 11.37 Å³ per atom.", "Band gap (r²SCANh): 3.13 eV, direct, at Γ. On this structure r²SCAN's gap is 2.41 eV, and direct."]}, "run_times": {"this_calculation": ["r²SCAN single point, 4 runs (4 atoms): from 2 s (144 k-points) to 16 s (245 k-points, spin-polarised) on 4 vCPUs (Intel Xeon), summing to 31 s.", "r²SCAN relaxation (4 atoms, 245 k-points, 4 steps): 16 s on 4 vCPUs (Intel Xeon).", "r²SCANh relaxation (4 atoms, 144 k-points, 4 steps): 28 s on 16 vCPUs (Intel Xeon).", "r²SCAN single point with band energies, 2 runs (4 atoms, 245 k-points): 2 s (bands at 3 k-points) and 4 s (bands at 125 k-points) on 4 vCPUs (Intel Xeon).", "r²SCANh single point (4 atoms, 245 k-points): 7 s on 16 vCPUs (Intel Xeon).", "Together these used 13 vCPU-minutes."]}}